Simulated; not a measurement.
{"formula": "HgBeSe2", "space_group": "Pna2_1", "property": "point defect", "of": {"defect": "Br on Se's site", "site": ["Se", "4a", 0.0536, 0.5962, 0.6653]}, "method": {"name": "r²SCAN supercell at one k-point, searched from several starting structures in PBEsol, corrected for its size, and set against HSE06's band edges", "program": "VASP 6.6.1, with our DFT code for the band edges and the permittivity, and pydefect 0.10.1 for the correction"}, "notes": ["The remaining notes are on the crystal's structure and ground state.", "The gap in r²SCAN is typically 20 to 30% too narrow, by our tests.", "With spin–orbit coupling a gap in r²SCAN is usually too narrow, so it needn't be nearer the real one than the gap without."], "caution": "Some of these results are doubtful; see the notes after them.", "structure": {"cell": {"a": 6.797, "b": 8.027, "c": 6.567}, "sites": [["Hg", "4a", 0.0879, 0.1249, 0], ["Be", "4a", 0.0712, 0.6256, 0.0068], ["Se", "4a", 0.0536, 0.5962, 0.6653], ["Se", "4a", 0.1103, 0.1527, 0.5978]], "relaxed_in": "r²SCAN", "starting_structure": "a calculated one from the Alexandria database"}, "values": {"host_band_gap_eV": 1.92, "stable_charges": [1, -1], "further_charges_may_be_stable": true, "transition_levels": [{"charges": "+1/-1", "above_valence_band_eV": 1.84, "below_conduction_band_eV": 0.08}], "formation_energy_with_fermi_level_at_valence_band_top_eV": {"+1": -0.54, "-1": 3.14}, "formation_energy_with_fermi_level_in_mid_gap_eV": 0.42, "growth_for_these_energies": {"favours_the_defect": "most", "chemical_potentials_from_elements_at_0_K_eV": {"Br": -1.09, "Se": -0.52}, "in_equilibrium_with": ["the phases into which the crystal would decompose, in its place", "elemental Hg", "solid HgSe from the Materials Project", "solid Hg₃Se₂Br₂ (structure by analogy)"]}}, "ground_state": {"method": "r²SCAN", "program": "our DFT code", "energy_above_hull_meV_per_atom": 30, "magnetic_order": "none"}, "notes_on_the_results": {"notes": ["Charges from +1 to −1 were calculated, in a supercell of 48 atoms whose images lie 9.5 Å apart. There, at one mean-value k-point, away from Γ, VASP relaxed 13 defect structures with PBEsol, and then, with r²SCAN, the best at each charge that the defect held. A relaxation stops, often at its first step in the second functional, once it is predicted to gain under 4 meV more in the first or 8 meV in the second, and that gain is counted. One that runs out of steps may have up to 50 meV left. The size correction (after Kumagai and Oba) uses a static permittivity of 13.3 to 14.6 by axis. Of two sites it is on the one that is lowest at a charge of +1, by 0.05 eV in PBEsol. Its other charges were started only there, and on another site its levels may differ.", "Aligned by the mean electrostatic potential, HSE06's valence-band top lies 0.29 eV below r²SCAN's, and its conduction-band bottom 0.18 eV above r²SCAN's, whose gap is 1.45 eV with the supercell's settings. These values leave out spin–orbit coupling, which narrows the ground state's gap by 0.10 eV. Unless it is said below, a deep level stays put while those edges move, so its depth changes by that edge's shift.", "The level (+1/−1) takes more than one electron at once, but there the charge 0 lies 0.07 eV higher by a hydrogen-like estimate, so near that a negative U isn't shown.", "At a charge of +1, it has 2 Be at 2.33 Å and 2 Hg at 3.11 to 3.14 Å, where Se had 2 Be at 2.23 to 2.26 Å and 2 Hg at 2.67 Å. At a charge of −1, it has 2 Be at 2.24 Å and 1 Hg at 2.97 Å, where Se had 2 Be at 2.23 to 2.26 Å and 2 Hg at 2.67 Å (of which 1 Hg is now 3.33 Å away), and lies 0.8 Å off the site, and one Hg atom has moved 1.4 Å off its site.", "These energies put the crystal 30 meV per atom above its competing phases of other formulas, so it is taken as level with them, which narrows the chemical potentials' range or fixes them.", "Br₂ is taken as no richer than at 1000 K and 1 bar, and all else is at 0 K. With the Fermi level less than 0.54 eV above the valence-band top its energy is below zero, so it would form until it had pushed the Fermi level back.", "The level (+1/−1) lies so near the conduction-band bottom that the charge −1 may not be stable. Only the nearest neighbours are listed, so longer bonds may be left out."], "on_the_method": {"known_error": "Twenty donors' levels were 0.15 eV from measured ones on average, but the seven deeper than 0.1 eV were 0.4 off and the worst 1.4; formation energies were 0.5 eV off for Schottky and Frenkel pairs, nearly all in halides, and a like calculation of neutral oxygen vacancies was 0.8 eV off."}}, "run_times": {"this_property": ["Our DFT code, r²SCAN single point (16 atoms, 36 k-points): 16 s on 4 vCPUs (AMD EPYC).", "Our DFT code, HSE06 single point (16 atoms, 54 k-points): 5.3 min on 16 vCPUs (Intel Xeon).", "Our DFT code, r²SCAN single point with band energies (16 atoms, 54 k-points, bands at 4 k-points): 27 s on 4 vCPUs (AMD EPYC).", "Our DFT code, r²SCAN DFPT Γ-point phonons, permittivity and Born charges with their ground state (16 atoms, 72 k-points, further k-points of its own for the field's response): 3.0 min on 16 vCPUs (AMD EPYC).", "pydefect, finite-size charge corrections, 16 runs: 2 to 3 s each on 4 vCPUs (AMD EPYC), summing to 42 s.", "Its runs, timed or not, include those on the perfect crystal, and any on an element, but not those behind its hull of competing phases."]}}